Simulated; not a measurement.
{"formula": "ZnS", "space_group": "P6_3mc", "property": "point defect", "of": {"defect": "In on Zn's site"}, "method": {"name": "HSE06 supercell at one k-point, with the atoms relaxed from where r²SCAN left them after a search in PBEsol, and corrected for its size, with r²SCAN's changes of energy in a larger supercell of 96 atoms", "program": "VASP 6.6.1, with our DFT code for the band gap and the permittivities, and pydefect 0.10.1 for the correction", "known_error": "Twenty donors' levels were 0.13 eV from measured ones on average, but the eight deeper than 0.1 eV were 0.3 off and the worst 1.2; those tests had no larger supercell and no relaxation in the hybrid."}, "notes": ["Charges from +1 to −1 were calculated, in a supercell of 48 atoms whose images lie 9.8 Å apart. There, at one mean-value k-point, away from Γ, VASP relaxed 13 defect structures with PBEsol, and then, with r²SCAN, the best at each charge that the defect held. A relaxation stops, often at its first step in the second functional, once it is predicted to gain under 4 meV more in the first or 8 meV in the second, and that gain is counted. One that runs out of steps may have up to 50 meV left. The size correction (after Kumagai and Oba) uses a static permittivity of 8.2 to 8.8 by axis.", "Only the nearest neighbours are listed, so longer bonds may be left out.", "The remaining notes are on the crystal's structure and ground state.", "The gap in r²SCAN is typically 20 to 30% too narrow, by our tests."], "caution": "Some of these results are doubtful; see the notes after them.", "values": {"host_band_gap_eV": 3.44, "stable_charges": null, "transition_levels": [{"charges": "+1/0", "above_valence_band_eV": null, "below_conduction_band_eV": null}, {"charges": "0/-1", "above_valence_band_eV": null, "below_conduction_band_eV": null}]}, "structure": {"cell": {"a": 3.806, "c": 6.245}, "sites": [["Zn", "2b", "1/3", "2/3", 0], ["S", "2b", "1/3", "2/3", 0.3743]], "relaxed_in": "r²SCAN", "starting_structure": "a measured one from the Crystallography Open Database"}, "ground_state": {"method": "r²SCAN", "program": "our DFT code", "energy_above_hull_meV_per_atom": 0, "magnetic_order": "none"}, "notes_on_the_results": {"notes": ["VASP then relaxed the perfect cell and four of the defect's structures in HSE06, on the same lattice. The perfect cell's atoms hardly moved. The valence-band top is the perfect cell's highest level, moved by r²SCAN's step from its k-point to the true top, and the gap of 3.4 eV is HSE06's by our DFT code.", "With r²SCAN, VASP also relaxed the states that are stable or nearly so in a larger supercell, of 96 atoms whose images lie 12.5 Å apart, and corrected them likewise. That changed their energies by 0.00 eV at +1, −0.04 eV at 0 and +0.02 eV at −1. HSE06 wasn't run in that cell, and its energies at those charges are given the same changes.", "As the Fermi level rises through the gap, the defect's charge seems to go from +1 to 0, then −1. (+1/0) isn't settled: at a charge of 0, the study in r²SCAN, with self-interaction taken out, traps its electron, and the hybrid binds it less than that study does, and by under 0.6 eV if at all, starting from a structure from that study. Whatever that state's energy, the charges +1 and −1 cross 3.14 eV above the valence-band top and 0.30 eV below the conduction-band bottom, so the donor level is at least that deep. (0/−1) isn't settled: at a charge of 0, the study in r²SCAN, with self-interaction taken out, traps its electron, and the hybrid binds it less than that study does, and by under 0.6 eV if at all, starting from a structure from that study. The charge of −1 may not be stable at all, since the state at a charge of 0 may lie lower.", "Counting from the valence-band top, the study from r²SCAN's energies, in the same gap, has (+1/0) at 2.72 eV; (0/−1) unsettled at 3.40 eV. That study's energy at a charge of 0 isn't plain r²SCAN's, whose self-interaction tends to spread a carrier. The trapped electron's energy is taken from its orbital, as calculated in the same structure without that carrier. Not all of that study's levels are settled.", "At a charge of +1, it has 4 S at 2.44 Å, where Zn had 4 S at 2.33 Å. At a charge of −1, it has 4 S at 2.71 to 3.01 Å, where Zn had 4 S at 2.33 Å, and lies 0.5 Å off the site, and one S atom has moved 1.2 Å away from the defect's site.", "The defect's own relaxation in HSE06 gained 0.02 eV at +1 and 0.04 eV at −1. With self-interaction taken out, the study in r²SCAN traps an electron 0.72 eV from the conduction-band bottom, at a charge of 0. Methods can differ by half an eV or more on such a carrier, even on one structure.", "These further numbers aren't settled. A state at a charge of 0 isn't counted, since a carrier is bound less than in r²SCAN with its self-interaction taken out. If it is counted, then by HSE06's own states, at +1, 0 and −1, (+1/0) lies 0.30 eV below the conduction-band bottom, and (0/−1) lies 0.29 eV below the conduction-band bottom.", "HSE06 often makes so wide a gap too narrow, by a few tenths of an eV or, in the widest, by over 2 eV, so levels may lie further from one edge or both than is given, and one just inside the true gap may be missed.", "Another form of this crystal is 3 meV per atom lower, so this one may be unstable to a distortion that this supercell can't hold."]}, "run_times": {"this_property": ["Our DFT code, r²SCAN single point (4 atoms, 144 k-points): 4 s on 4 vCPUs (Intel Xeon 6975P-C).", "Our DFT code, HSE06 single point (4 atoms, 144 k-points): 5 s on 16 vCPUs (AMD EPYC).", "Our DFT code, r²SCAN single point with band energies (4 atoms, 320 k-points, bands at 4 k-points): 2 s on 4 vCPUs (AMD EPYC 9R45).", "Our DFT code, r²SCAN DFPT Γ-point phonons, permittivity and Born charges with their ground state (4 atoms, 245 k-points, further k-points of its own for the field's response): 39 s on 4 vCPUs (Intel Xeon Platinum 8488C).", "pydefect, finite-size charge corrections, 22 runs: 2 to 5 s each on 4 vCPUs (AMD EPYC), summing to 57 s.", "Its runs, timed or not, include those on the perfect crystal, and the semilocal search for the defect's structures."]}}